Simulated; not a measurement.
{"formula": "Cu2Ag5", "space_group": "I4/mmm", "property": "orbital make-up of the electronic states", "method": {"name": "r²SCAN, with Löwdin's projections of the states", "program": "our DFT code", "known_error": "In our tests on 61 crystals, our DFT code and VASP agreed within 0.05 eV on a centre and 1 point on a share nine times in ten, but another choice of orbitals often changes a share by 10 to 60% of itself, and typically moves a centre by 0.1 eV, or by 0.3 for an early metal's d and 0.7 for a metal's p."}, "notes": ["Our DFT code projects the states on free atoms' orbitals, made orthogonal by Löwdin's method, and our own script averages over energy, so counts and shares are approximate.", "A shell's centre is the mean energy of the middle 80% of its filled states, over all its element's atoms, and its marks are the means around their 10% and 90% points. Its count includes its share of the bonds, so a formally empty shell has one too.", "Energies are from the Fermi level, and states are counted down to −12 eV. A shell may have gaps between its marks, so its centre is a mean and needn't be a level. Weight in a distant band can pull a mark far out, and the centre too.", "Densities of states are of both spins, and are converged to about 5%, except beside narrow peaks and in dips. Those at the Fermi level are averaged over about 0.1 eV, so beside a steep edge they take in its tail.", "The remaining notes are on the crystal's structure and ground state.", "Another structure of this formula, one from OQMD in space group I4/mmm too but with its atoms arranged differently, lies 26 meV per atom below the crystal."], "caution": "Some of these results are doubtful; see the notes after them.", "structure": {"cell": {"a": 2.854, "c": 26.869}, "sites": [["Cu", "4e", 0, 0, 0.4339], ["Ag", "2a", 0, 0, 0], ["Ag", "4e", 0, 0, 0.1323], ["Ag", "4e", 0, 0, 0.2892]], "relaxed_in": "r²SCAN", "starting_structure": "a calculated one from the Open Quantum Materials Database"}, "values": {"filled_shells": {"Cu 3d": {"electrons_per_atom": 9.8, "centre_eV": -2.53, "lower_mark_eV": -4.1, "upper_mark_eV": -2.0}, "Ag 4d": {"electrons_per_atom": 9.9, "centre_eV": -4.93, "lower_mark_eV": -6.3, "upper_mark_eV": -3.3}}, "states_at_the_fermi_level_per_eV_per_atom": 0.27, "mean_states_per_eV_per_atom_in_ranges_from_the_fermi_level": {"−1.5 to 0 eV": 0.26, "−0.3 to 0 eV": 0.26, "0 to 0.3 eV": 0.27, "0 to 1.5 eV": 0.26}, "shares_at_the_fermi_level_percent": {"Ag 4d": 11, "Cu 3d": 8, "the rest": 80}, "states_at_the_fermi_level_per_eV_per_atom_of_its_element": {"Cu 3d": 0.08, "Ag 4d": 0.042}}, "ground_state": {"method": "r²SCAN", "program": "our DFT code", "energy_above_hull_meV_per_atom": 72, "magnetic_order": "none"}, "notes_on_the_results": {"notes": ["Within 1.5 eV of the Fermi level the density of states, per eV and atom and averaged over about 0.1 eV, is highest (0.29) at −1.15 eV. Within 1.5 eV of the Fermi level it is lowest (0.24) at −0.65 eV.", "The rest of the states lies in shells that aren't named, such as most elements' outer s, or in no orbital, as between the atoms. At the Fermi level it is so large that the named shells are a poor description. Most metals' empty p shells aren't projected on, so their neighbours' counts and shares take in part of that weight."]}, "run_times": {"this_property": ["Our DFT code, r²SCAN single point with density of states (7 atoms, 12×12×12 k-mesh, 23×23×23 k-mesh for the density of states): 39 s on 16 vCPUs (Intel Xeon)."]}}